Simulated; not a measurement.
{"formula": "YSc2HfS6", "space_group": "R3", "property": "relaxed structure and formation energy", "method": {"name": "r²SCAN", "program": "dft", "known_error": "On compounds other than oxides and halides in our tests, it missed measured formation enthalpies by 0.06 eV per atom and volumes by 1.6% on average. Its competing phases and elements may have used any of our builds. Put on one zero, their energies agreed within 0.13 meV per atom in nine of ten, but about one magnetic run in fifty ended in another state."}, "notes": ["A learned potential took the relaxation's first steps, and DFT finished it. No distortion of lower symmetry was looked for, except any that an order of spins or orbitals brings, so the crystal may be unstable against one.", "The values with spin–orbit coupling rest on a further run, with no atom moved and the spins started along c. All the others leave it out.", "The hull is built from a list of measured and predicted phases of these elements, in the same method. Most of those were relaxed by a learned potential and then loosely by DFT, which in a few left the potential's cell as it was.", "In our tests the cohesive energies of 22 transition metals missed by 0.4 eV per atom on average, and a compound carries its elements' errors in proportion.", "The states at the Fermi level are averaged over about 0.1 eV.", "A label such as Sc1 counts that element's sites, in the structure's order.", "Our list of phases has no other structure of this formula, so none was compared."], "caution": "Some of these results are doubtful; see the notes after them.", "values": {"formation_energy_eV_per_atom": -2.069, "energy_above_hull_meV_per_atom": 83, "cohesive_energy_eV_per_atom": 5.7, "band_gap_eV": 0.0, "states_at_fermi_level_per_eV_per_atom": 0.49, "unenhanced_sommerfeld_coefficient_mJ_per_K2_per_mol_of_atoms": 1.16, "density_g_per_cm3": 4.13, "volume_Å3_per_atom": 22.08, "magnetic_order": "ferromagnetic", "kind_of_order_is_decided_in_this_method": false, "net_moment_μB_per_formula_unit": 0.88, "formation_energy_with_spin_orbit_eV_per_atom": -2.069, "band_gap_with_spin_orbit_eV": 0.0, "states_at_fermi_level_with_spin_orbit_per_eV_per_atom": 0.49, "dimensions_of_bonding": 3, "is_polar": true, "nearest_neighbours_Å": {"Hf–S": 2.55, "Sc–S": 2.55, "Y–S": 2.68}, "neighbours": {"Y": "6 S (3 at 2.68 and 3 at 2.77 Å) [YS₆ octahedron, angles 81 to 101°]", "Sc1": "6 S (3 at 2.55 and 3 at 2.64 Å) [ScS₆ octahedron, angles 85 to 96°]", "Sc2": "6 S (3 at 2.61 and 3 at 2.62 Å) [ScS₆ octahedron, angles 82 to 96°]", "Hf": "6 S (3 at 2.55 and 3 at 2.57 Å) [HfS₆ octahedron, angles 83 to 97°]", "S1": "1 Hf at 2.55 Å, 2 Sc at 2.61 and 2.64 Å and 1 Y at 2.77 Å", "S2": "2 Sc at 2.55 and 2.62 Å, 1 Hf at 2.57 Å and 1 Y at 2.68 Å"}, "shortest_distances_of_other_pairs_Å": {"Sc–Hf": 3.37, "Y–Sc": 3.45}, "lowest_mixture_of_other_formulas": [{"formula": "YSc3S6", "space_group": "C2/m", "share_of_atoms": 0.333, "formation_energy_eV_per_atom": -2.26, "structure_is_from": "our own calculations"}, {"formula": "ScHf4S8", "space_group": "R-3m", "share_of_atoms": 0.325, "formation_energy_eV_per_atom": -1.87, "structure_is_by_analogy": true}, {"formula": "Y2Sc3S7", "space_group": "C2/m", "share_of_atoms": 0.3, "formation_energy_eV_per_atom": -2.305, "structure_is_by_analogy": true}, {"formula": "Y2S3", "space_group": "Ia-3", "share_of_atoms": 0.042, "formation_energy_eV_per_atom": -2.408, "structure_is_by_analogy": true}], "energy_above_that_mixture_meV_per_atom": 83}, "structure": {"cell": {"a": 6.532, "c": 17.925}, "sites": [["Y", "3a", 0, 0, 0], ["Sc", "3a", 0, 0, 0.1922], ["Sc", "3a", 0, 0, 0.6942], ["Hf", "3a", 0, 0, 0.5064], ["S", "9b", 0.0032, 0.3204, 0.1017], ["S", "9b", 0.0414, 0.687, 0.2651]], "relaxed_in": "r²SCAN", "before_relaxation": {"source": "a calculated one from the Alexandria database", "space_group": "R3", "cell": {"a": 6.544, "c": 17.99}, "sites": [["Y", "3a", 0, 0, 0], ["Sc", "3a", 0, 0, 0.1918], ["Sc", "3a", 0, 0, 0.6945], ["Hf", "3a", 0, 0, 0.5061], ["S", "9b", 0.0032, 0.3208, 0.1017], ["S", "9b", 0.0427, 0.6877, 0.265]]}}, "notes_on_the_results": {"notes": ["Through its 6 S, Y shares a face with 1 Sc, edges with 3 Sc, and corners with 3 Sc and 6 Hf. Through its 6 S, Sc1 shares a face with 1 Y, edges with 3 Hf, and corners with 3 Y and 6 Sc (Sc–S–Sc 132 to 138°). Through its 6 S, Sc2 shares a face with 1 Hf, edges with 3 Y, and corners with 6 Sc (Sc–S–Sc 132 to 138°) and 3 Hf. Through its 6 S, Hf shares a face with 1 Sc, edges with 3 Sc, and corners with 6 Y and 3 Sc.", "The formation energy is relative to hcp Y (ferromagnetic in r²SCAN, unlike the real metal; the moments lower that metal by about 40 meV per Y atom), hcp Sc (ferromagnetic in r²SCAN, unlike the real metal; the moments lower that metal by about 40 meV per Sc atom), hcp Hf and orthorhombic S₈.", "The Y₂S₃ in the mixture lies 9 meV per atom below a measured form, which is in space group P2_1/m (COD 4030479).", "The magnetic order is undecided, since the lowest states are too close to rank with confidence. DFT often gives a metal weak moments that the real one lacks, so this one's may not be real."]}, "run_times": {"relaxation_and_ground_state": ["The learned potential PET-MAD, first guess at the structure, which DFT may not use (10 atoms): 12 s on 4 vCPUs (Intel Xeon).", "r²SCAN single point, 5 runs (10 atoms): from 9 s (196 k-points, light settings) to 20 s (4×4×4 k-mesh, spin-polarised, light settings) on 4 vCPUs (AMD EPYC), summing to 65 s.", "r²SCAN single point, 10 runs: from 6 s (10 atoms, 432 k-points) to 2.3 min (40 atoms, 64 k-points, spin-polarised, light settings) on 16 vCPUs (AMD EPYC), summing to 5.2 min.", "r²SCAN relaxation (10 atoms, 200 k-points, spin-polarised, 5 steps): 10 s on 16 vCPUs (AMD EPYC).", "r²SCAN single point with band energies, 3 runs (10 atoms, 432 k-points, spin-polarised): from 20 s (bands at 18 k-points) to 26 s (bands at 172 k-points) on 16 vCPUs (AMD EPYC), summing to 66 s.", "r²SCAN single point with density of states (10 atoms, 98 k-points, 784-point k-mesh for the density of states, spin-polarised): 21 s on 16 vCPUs (AMD EPYC).", "r²SCAN+SOC single point with density of states (10 atoms, 98 k-points, 784-point k-mesh for the density of states): 64 s on 16 vCPUs (AMD EPYC).", "Together these used 2.2 vCPU-hours."]}}